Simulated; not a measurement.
{"formula": "CeCo2Al8", "space_group": "Pbam", "property": "orbital make-up of the electronic states", "method": {"name": "r²SCAN, with Löwdin's projections of the states", "program": "our DFT code", "known_error": "In our tests on 61 crystals, our DFT code and VASP agreed within 0.05 eV on a centre and 1 point on a share nine times in ten, but another choice of orbitals often changes a share by 10 to 60% of itself, and typically moves a centre by 0.1 eV, or by 0.3 for an early metal's d and 0.7 for a metal's p."}, "notes": ["Our DFT code projects the states on free atoms' orbitals, made orthogonal by Löwdin's method, and our own script averages over energy, so counts and shares are approximate.", "A shell's centre is the mean energy of the middle 80% of its filled states, over all its element's atoms, and its marks are the means around their 10% and 90% points. Its count includes its share of the bonds, so a formally empty shell has one too.", "Energies are from the Fermi level, and states are counted down to −12 eV, or −17 for Ce 5d and Al 3p. A shell may have gaps between its marks, so its centre is a mean and needn't be a level. Weight in a distant band can pull a mark far out, and the centre too.", "Densities of states are of both spins, and are converged to about 5%, except beside narrow peaks and in dips. Those at the Fermi level are averaged over about 0.1 eV, so beside a steep edge they take in its tail.", "The rest of the states lies in shells that aren't named, such as most elements' outer s, or in no orbital, as between the atoms. Most metals' empty p shells aren't projected on, so their neighbours' counts and shares take in part of that weight.", "The d shell of Ce is wide enough to take in part of the neighbours' states, so its weight in the filled states and at the Fermi level can be too high.", "These states are calculated without spin–orbit coupling, which would split Ce 4f.", "The remaining notes are on the crystal's structure and ground state.", "r²SCAN leaves the 4f electron of trivalent Ce at the Fermi level, which can make an insulator a metal. A partly filled 4f shell has several states in r²SCAN, and a calculation can end in one that is up to 0.1 eV per atom above the lowest.", "r²SCAN can give a metal moments that are too large, or that the real one lacks, and can choose the wrong order."], "caution": "The crystal's structure or ground state is in some doubt; see the notes after the results.", "structure": {"cell": {"a": 12.369, "b": 14.273, "c": 3.985}, "sites": [["Ce", "4g", 0.1592, 0.1814, 0], ["Co", "4g", 0.0347, 0.5947, 0], ["Co", "4g", 0.1512, 0.9033, 0], ["Al", "2a", 0, 0, 0], ["Al", "2d", 0, 0.5, 0.5], ["Al", "4g", 0.0955, 0.7473, 0], ["Al", "4g", 0.1595, 0.4559, 0], ["Al", "4h", 0.0257, 0.8683, 0.5], ["Al", "4h", 0.0474, 0.3212, 0.5], ["Al", "4h", 0.1587, 0.6207, 0.5], ["Al", "4h", 0.1688, 0.0079, 0.5], ["Al", "4h", 0.2354, 0.8278, 0.5]], "relaxed_in": "r²SCAN", "starting_structure": "a measured one from the Crystallography Open Database"}, "values": {"filled_shells": {"Ce 5d": {"electrons_per_atom": 2.5, "centre_eV": -2.98, "lower_mark_eV": -6.2, "upper_mark_eV": -0.8}, "Ce 4f": {"electrons_per_atom": 1.2, "centre_eV": -0.45, "lower_mark_eV": -1.7, "upper_mark_eV": -0.1}, "Co 3d": {"electrons_per_atom": 8.1, "centre_eV": -2.17, "lower_mark_eV": -3.7, "upper_mark_eV": -1.0}, "Al 3p": {"electrons_per_atom": 2.1, "centre_eV": -3.95, "lower_mark_eV": -8.2, "upper_mark_eV": -1.1}}, "states_at_the_fermi_level_per_eV_per_atom": 0.39, "mean_states_per_eV_per_atom_in_ranges_from_the_fermi_level": {"−1.5 to 0 eV": 0.51, "−0.3 to 0 eV": 0.45, "0 to 0.3 eV": 0.38, "0 to 1.5 eV": 0.91}, "shares_at_the_fermi_level_percent": {"Al 3p": 30, "Co 3d": 26, "Ce 4f": 22, "Ce 5d": 11, "the rest": 11}, "states_at_the_fermi_level_per_eV_per_atom_of_its_element": {"Ce 5d": 0.49, "Ce 4f": 0.94, "Co 3d": 0.55, "Al 3p": 0.16}}, "ground_state": {"method": "r²SCAN", "program": "our DFT code", "energy_above_hull_meV_per_atom": 0, "magnetic_order": "antiferromagnetic", "kind_of_order_is_decided_in_this_method": false}, "notes_on_the_results": {"notes": ["Within 1.5 eV of the Fermi level the density of states, per eV and atom and averaged over about 0.1 eV, is highest (1.98) at the upper end of that range. Within 1.5 eV of the Fermi level it is lowest (0.29) at −0.50 eV.", "The remaining notes are on the crystal's structure and ground state.", "The magnetic order is undecided, since the states that were compared may fill their orbitals differently."]}, "run_times": {"this_property": ["Our DFT code, r²SCAN single point with density of states (88 atoms, 45 k-points, 270-point k-mesh for the density of states, spin-polarised): 20 min on 16 vCPUs (AMD EPYC)."]}}